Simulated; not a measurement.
{"material": "amorphous W₇₁Ni₂₂Pt₇", "family": "amorphous metals", "design": {"base": "W", "second": "Ni", "second_percent": 22, "third": "Pt", "third_percent": 7, "fourth": null, "fourth_percent": 0}, "nominal_atomic_percent": {"Ni": 22.0, "Pt": 7.0, "W": 71.0}, "method": "One cell of this glass, which learned potentials quenched from the melt and DFT then relaxed. One cell's values scatter about the glass's. So fast a quench leaves more disorder than a real glass has, and the composition may really crystallise or unmix. VASP then calculated the cells in r²SCAN at one k-point, without spin. A cell counts as relaxed if no force is over 0.15 eV/Å. For the moduli, our DFT code relaxed the atoms of this cell further, to a tolerance of 0.01 eV/Å, in r²SCAN at one k-point, at VASP's volume and with spin treated as in VASP. Atoms moved by up to 0.41 Å, so the moduli are of a slightly different structure from the other values'. Our DFT code then relaxed the atoms again under each of six strains, at ±1%. A cell gives no moduli if an atom then moves by over 0.15 Å. One k-point is coarse for a metal, so a finer mesh could move the moduli either way. The moduli are Voigt's averages, an upper bound. Neighbours are counted within the mean of their solid-angle shells, and their means are over the atoms. The mean bond length averages each kind of bond's median. The formation energy is from the elements' crystals and molecules, whose runs had their own cutoff and k-meshes, with no correction.", "check_against_measurements": {"summary": "Against measurements on amorphous metals, this method's mean error, and its root-mean-square error in a change, were: density 3% high and 9% (31 cases); Young's modulus 9% low and 17% (58 cases, and 2 with no value). Over amorphous materials of all sorts, they were 1% high and 2% for 50 bond lengths, and 1% high and 13% for 53 coordination numbers. No formation energy or thermal conductivity was compared. Magnetisations were compared almost only for alloys rich in Fe, Co and Ni. The spins start parallel, so a dilute alloy can keep a moment here and really be no ferromagnet, as Co₄₅Y₅₅ did, with 0.12 T. Moduli for which DFT relaxed the atoms under strain, as here, weren't compared with measurements. In those that were, a learned potential proposed how the atoms shift, which relaxes them less fully, and so gives stiffer values. So this record's method is probably further below measured moduli, on average, than that comparison shows.", "properties": {"density": {"bar": "missed, with an error in a change of 9%, against a bar of 5.5% and 80% for predicting no change", "least_change_taken_as_resolved": "10%"}, "Young's modulus": {"bar": "unchecked", "least_change_taken_as_resolved": "22%"}}}, "atoms_in_the_cell": {"Ni": 22, "Pt": 7, "W": 71}, "density_g_per_cm3": 17.338, "youngs_modulus_gpa": 173.955, "mean_coordination": 12.52, "mean_bond_length_angstrom": 2.783, "formation_energy_ev_per_atom": 0.269, "bulk_modulus_gpa": 273.927, "shear_modulus_gpa": 62.387, "failures": [], "structure_from_the_learned_potential": {"cubic_cell_side_angstrom": 11.452, "positions_angstrom": {"Ni": [[3.095, 8.44, 7.646], [0.491, 3.162, 0.748], [11.246, 3.773, 2.915], [7.307, 6.237, 5.514], [5.501, 7.07, 4.1], [1.442, 4.94, 4.171], [1.362, 7.35, 3.838], [9.061, 0.867, 6.903], [9.908, 9.766, 6.901], [2.399, 8.825, 10.059], [5.823, 6.729, 1.744], [1.309, 3.963, 7.623], [6.408, 7.919, 9.322], [6.318, 5.971, 10.835], [2.603, 6.925, 11.354], [6.787, 4.039, 0.823], [3.998, 0.382, 2.414], [7.716, 10.464, 7.751], [8.37, 0.739, 9.41], [7.443, 2.692, 2.988], [7.747, 2.794, 8.253], [1.712, 0.442, 10.181]], "Pt": [[8.085, 9.718, 2.464], [0.357, 2.622, 9.612], [4.346, 0.804, 11.007], [8.702, 10.703, 11.443], [3.706, 4.878, 8.047], [2.619, 6.287, 5.93], [8.932, 10.79, 4.749]], "W": [[7.938, 7.304, 3.24], [5.298, 9.275, 2.699], [1.646, 0.663, 1.339], [10.642, 0.231, 8.801], [4.249, 5.016, 0.708], [2.307, 1.021, 4.516], [2.91, 3.436, 5.757], [0.082, 7.551, 10.28], [8.429, 4.147, 10.228], [5.42, 3.492, 10.145], [5.074, 2.564, 1.719], [10.55, 1.275, 0.045], [3.99, 0.989, 6.778], [4.181, 6.936, 9.433], [3.878, 5.089, 3.368], [10.281, 2.957, 7.238], [11.337, 0.908, 3.1], [9.181, 4.745, 4.29], [3.661, 8.454, 4.968], [0.384, 2.89, 5.167], [1.539, 6.702, 8.28], [6.531, 4.837, 3.309], [3.179, 2.408, 8.923], [6.156, 11.069, 1.027], [8.936, 0.758, 2.09], [10.828, 5.426, 0.314], [6.825, 9.076, 5.163], [10.835, 9.307, 3.45], [7.889, 7.93, 7.383], [6.671, 0.399, 3.497], [2.032, 9.985, 3.39], [1.669, 5.385, 1.729], [4.967, 2.367, 4.361], [3.018, 10.05, 0.731], [4.589, 10.928, 4.699], [0.043, 10.239, 11.181], [11.37, 5.538, 6.038], [0.753, 8.576, 5.864], [9.615, 7.559, 5.228], [1.3, 1.261, 7.437], [10.691, 6.342, 2.877], [6.382, 10.28, 9.997], [5.917, 1.01, 8.773], [7.273, 1.748, 11.398], [6.736, 0.719, 6.124], [6.562, 5.351, 8.316], [8.316, 5.856, 1.151], [8.942, 5.272, 7.205], [9.327, 3.318, 1.493], [7.341, 8.293, 0.308], [9.838, 8.231, 0.852], [7.473, 3.429, 5.704], [5.417, 3.021, 7.305], [8.72, 6.713, 9.892], [2.373, 2.91, 2.724], [0.88, 8.11, 1.396], [4.806, 8.418, 0.028], [1.922, 4.859, 10.178], [5.251, 7.298, 6.859], [3.4, 7.56, 2.27], [2.481, 10.447, 6.332], [9.41, 1.96, 4.545], [0.743, 9.715, 8.394], [3.487, 10.755, 8.939], [10.869, 5.024, 9.072], [11.405, 11.336, 5.68], [5.322, 9.884, 7.262], [10.518, 7.491, 7.78], [9.361, 9.261, 9.427], [2.807, 2.868, 0.071], [5.127, 4.973, 5.656]]}}, "structure_relaxed_by_dft": {"cubic_cell_side_angstrom": 11.459, "positions_angstrom": {"Ni": [[3.117, 8.428, 7.632], [0.475, 3.225, 0.648], [11.233, 3.831, 2.836], [7.308, 6.242, 5.58], [5.534, 7.067, 4.084], [1.515, 4.957, 4.118], [1.306, 7.336, 3.95], [9.068, 0.907, 6.875], [9.892, 9.814, 6.954], [2.446, 8.75, 9.944], [5.909, 6.667, 1.779], [1.332, 3.945, 7.58], [6.31, 7.897, 9.339], [6.368, 5.991, 10.838], [2.477, 7.096, 0.037], [6.735, 4.133, 0.886], [3.974, 0.362, 2.376], [7.734, 10.542, 7.707], [8.364, 0.678, 9.463], [7.411, 2.682, 2.863], [7.799, 2.79, 8.301], [1.628, 0.454, 10.116]], "Pt": [[8.036, 9.709, 2.449], [0.323, 2.688, 9.614], [4.205, 0.639, 11.097], [8.732, 10.713, 0.035], [3.671, 4.848, 7.963], [2.689, 6.309, 5.862], [8.914, 10.709, 4.786]], "W": [[8.075, 7.313, 3.294], [5.23, 9.298, 2.614], [1.604, 0.658, 1.266], [10.643, 0.33, 8.745], [4.239, 5.268, 0.523], [2.336, 0.993, 4.521], [2.916, 3.458, 5.672], [0.14, 7.563, 10.292], [8.389, 4.204, 10.289], [5.438, 3.485, 10.181], [5.048, 2.557, 1.655], [10.573, 1.269, 11.449], [4.003, 1.004, 6.788], [4.129, 6.747, 9.571], [4.049, 4.946, 3.183], [10.33, 2.978, 7.127], [11.408, 0.753, 3.164], [9.23, 4.76, 4.362], [3.696, 8.512, 4.997], [0.397, 2.904, 5.075], [1.529, 6.677, 8.203], [6.649, 4.839, 3.412], [3.192, 2.405, 9.002], [6.195, 11.156, 0.997], [9.023, 0.717, 2.14], [10.83, 5.46, 0.317], [6.792, 9.084, 5.181], [10.796, 9.329, 3.434], [7.835, 7.992, 7.439], [6.71, 0.38, 3.485], [2.029, 9.984, 3.406], [1.714, 5.353, 1.695], [4.955, 2.349, 4.329], [2.926, 9.97, 0.724], [4.621, 10.925, 4.677], [0.036, 10.216, 11.177], [11.406, 5.557, 6.014], [0.685, 8.653, 5.864], [9.557, 7.61, 5.351], [1.344, 1.278, 7.465], [10.74, 6.352, 2.921], [6.454, 10.269, 9.976], [5.865, 1.017, 8.848], [7.375, 1.851, 11.42], [6.72, 0.734, 6.13], [6.579, 5.366, 8.359], [8.357, 5.885, 1.164], [8.957, 5.303, 7.236], [9.304, 3.304, 1.47], [7.328, 8.289, 0.302], [9.843, 8.234, 0.831], [7.538, 3.394, 5.746], [5.445, 3.011, 7.335], [8.757, 6.751, 9.893], [2.264, 2.857, 2.73], [0.839, 8.132, 1.562], [4.767, 8.32, 0.046], [1.978, 4.897, 10.212], [5.216, 7.242, 6.886], [3.399, 7.462, 2.403], [2.472, 10.471, 6.332], [9.4, 1.949, 4.503], [0.697, 9.741, 8.438], [3.43, 10.734, 8.932], [10.907, 5.044, 9.04], [11.379, 11.394, 5.764], [5.317, 9.892, 7.301], [10.535, 7.516, 7.781], [9.37, 9.293, 9.46], [2.838, 2.832, 0.125], [5.156, 4.95, 5.619]]}}, "run_times": ["tight r²SCAN relaxation in our DFT code, 5 runs (100 atoms): 43 to 119 s each on 16 vCPUs (AMD EPYC, Intel Xeon).", "r²SCAN relaxations in our DFT code at a strain of each sign, 25 runs (100 atoms): 80 to 263 s each on 16 vCPUs (AMD EPYC, Intel Xeon)."]}